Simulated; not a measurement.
{"material": "amorphous Ge₁₄Te₅₀Se₃₆", "nominal_atomic_percent": {"Ge": 14.0, "Se": 36.0, "Te": 50.0}, "how_its_cells_were_made": "A learned potential (a NEP) cooled 6 melts of about 100 atoms (starting temperature 1200 K) at 0.7 K/ps, under 0.3 GPa, and another, PET-MAD, annealed them. VASP, in r²SCAN+rVV10 without spin, then relaxed each glass's atoms and volume at 0 K. The melts were cooled under a load, which was chosen to bring six trial glasses near their measured densities. So fast a quench leaves more disorder than a real glass has, and the composition may really crystallise or unmix.", "caution": "Some of these results are doubtful; see the notes after them.", "cell": "Number 2 of 6. One cell's values scatter about the glass's.", "atoms_in_the_cell": {"Ge": 14, "Se": 36, "Te": 50}, "structure": {"method": "A learned potential's quench, last relaxed in r²SCAN+rVV10 by our DFT code.", "cubic_cell_side_angstrom": 14.908, "positions_angstrom": {"Ge": [[10.28, 1.96, 7.52], [0.07, 5.75, 10.75], [3.43, 6.0, 12.23], [9.6, 4.75, 6.53], [1.92, 2.73, 11.8], [9.18, 10.31, 9.83], [10.08, 4.08, 13.37], [7.14, 7.52, 1.08], [8.87, 1.78, 10.93], [14.03, 10.09, 8.83], [8.39, 12.41, 7.03], [5.45, 10.04, 9.82], [12.1, 12.09, 10.97], [3.01, 4.57, 8.89]], "Se": [[0.91, 5.59, 8.52], [11.98, 0.3, 7.64], [3.88, 4.52, 6.69], [9.9, 9.21, 7.83], [14.24, 11.84, 12.02], [3.15, 2.37, 9.8], [4.53, 5.92, 10.14], [12.45, 11.84, 8.65], [8.62, 12.61, 9.41], [0.79, 10.54, 7.17], [10.43, 13.05, 6.0], [12.85, 6.8, 10.57], [8.36, 1.2, 8.69], [11.05, 4.08, 8.3], [0.73, 1.7, 6.86], [6.83, 13.95, 6.2], [7.52, 5.34, 7.46], [7.39, 9.16, 10.86], [10.92, 2.79, 11.53], [3.22, 3.94, 13.4], [8.71, 14.74, 12.28], [14.62, 3.6, 11.68], [12.41, 1.52, 4.54], [4.36, 8.63, 8.25], [7.92, 9.18, 14.55], [0.09, 9.86, 11.0], [1.35, 7.1, 12.22], [4.85, 7.44, 13.46], [12.82, 6.62, 13.64], [2.85, 12.38, 9.86], [3.91, 9.71, 11.64], [8.77, 2.69, 14.9], [10.66, 10.37, 11.71], [5.51, 5.88, 0.29], [9.0, 6.22, 1.8], [9.39, 2.61, 5.41]], "Te": [[5.49, 12.7, 2.02], [7.77, 9.91, 6.6], [3.63, 0.48, 14.71], [8.92, 6.21, 12.51], [5.31, 2.42, 6.95], [14.49, 14.64, 10.32], [10.04, 10.22, 2.39], [6.77, 0.26, 1.89], [6.18, 14.79, 12.76], [12.1, 3.4, 2.83], [2.7, 2.58, 1.63], [14.64, 9.13, 0.41], [14.04, 11.91, 0.74], [14.75, 0.76, 3.88], [10.63, 13.03, 1.97], [2.51, 9.46, 0.98], [1.53, 4.78, 3.56], [10.5, 6.68, 5.07], [5.42, 12.62, 9.49], [10.33, 7.92, 14.24], [5.95, 8.82, 2.98], [14.21, 0.37, 1.07], [2.41, 11.81, 14.34], [12.34, 4.34, 14.64], [11.57, 1.05, 0.87], [11.96, 14.54, 11.73], [0.49, 12.93, 6.45], [6.97, 3.54, 11.37], [8.25, 13.08, 0.47], [12.1, 9.94, 4.26], [4.17, 10.01, 6.02], [3.78, 6.83, 2.97], [13.54, 12.2, 3.52], [13.08, 7.74, 8.17], [13.8, 1.93, 8.56], [4.7, 2.17, 3.44], [13.71, 7.46, 2.76], [3.67, 0.62, 5.6], [2.36, 10.91, 3.63], [6.4, 2.48, 13.91], [2.8, 13.44, 2.72], [2.51, 7.89, 5.24], [2.07, 14.35, 8.38], [13.0, 5.44, 4.85], [7.36, 4.84, 3.26], [8.77, 14.06, 4.25], [0.32, 5.6, 1.21], [4.94, 11.22, 13.48], [1.6, 0.35, 12.79], [6.93, 6.72, 5.3]]}}, "density": {"method": "The volume that VASP's r²SCAN+rVV10 gave after the learned potential's quench.", "known_error": "It was about 4% under the measured density in 32 chalcogenide glasses and films.", "g_per_cm3": 5.13}, "thermal_conductivity": {"method": "Calculated by the harmonic theory of Allen and Feldman, in r²SCAN+rVV10 without spin, by our plane-wave PAW DFT code. That relaxed the cell's atoms again at its volume, to 0.003 eV/Å, and found its force constants by perturbation theory, at 300 eV and Γ. They were interpolated to 4×4×4 wavevectors, with the long-ranged forces of the Born charges. A mode's diffusivity sums its couplings to the others by the heat flux, and we gave that sum's delta function a Gaussian's standard deviation of 0.31 meV, which is four spacings of the lower half of the modes. The modes have Bose–Einstein statistics, and the structure is frozen at every temperature. Anharmonicity, the long free paths of sound waves, any electrons' heat and a film's interfaces are left out.", "known_error": "It usually reads low, and it failed its check on changes. For about 35 chalcogenide glasses and films at room temperature, it gave a median of about 0.75 of the measured value, and 0.6 to 1.15 for eight in ten. Most bulk selenides read about 0.7, as did Ge₂Sb₂Te₅, the best-measured film, while one laboratory's films and two Te-rich glasses mostly read high. It followed the changes among bulk Ge–Ga–Se glasses, but among like tellurides it did worse than assuming none. Other temperatures are unchecked, and many such glasses soften or crystallise below 600 K.", "at_300_k_w_per_m_k": 0.13, "along_x_y_and_z_at_300_k_w_per_m_k": [0.135, 0.129, 0.126], "by_temperature_w_per_m_k": {"100 K": 0.123, "150 K": 0.127, "200 K": 0.129, "250 K": 0.13, "300 K": 0.13, "400 K": 0.13, "500 K": 0.131, "600 K": 0.131}}, "dielectric_response": {"method": "Perturbation theory in r²SCAN+rVV10 by our DFT code, on one shifted k-point, with the ions' part from the harmonic modes at Γ. One soft mode can dominate that part in a cell.", "known_error": "These weren't checked against measurements, and defect levels in a quenched cell's gap can inflate them. In 99 chalcogenide cells the electronic constant was a median 6% above that of a method in VASP, and the static one 9%. In this cell, the program warned that the k-points may be too few for this response.", "electronic_dielectric_constant": 13.1, "static_dielectric_constant": 27.1, "mean_born_charges_e": {"Ge": 2.57, "Se": -1.32, "Te": 0.23}}, "notes_on_the_results": {"caution": ["Some or all of this glass's cells have partly unmixed, into domains about as wide as a cell. So the values can depend on the cell's size, and needn't be a uniform glass's. "]}, "run_times": ["r²SCAN+rVV10 relaxation, perturbation theory with a field and Allen–Feldman sums in our DFT code (100 atoms): 3,166 s on 16 vCPUs (AMD EPYC)."]}